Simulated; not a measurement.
{"formula": "Co6RhIr", "space_group": "P-6m2", "property": "magnetic ground state among collinear orders", "method": {"name": "r²SCAN", "program": "dft", "known_error": "On metals of V to Ni other than oxides and halides in our tests, it told rightly whether a magnet has a net moment or is an antiferromagnet in 82 of 96, made strong magnets' net moments 14% too large on average, and gave moments to 13 of 22 that have no magnetic order. Its competing phases and elements may have used any of our builds. Put on one zero, their energies agreed within 0.13 meV per atom in nine of ten, but about one magnetic run in fifty ended in another state."}, "notes": ["The moments are spins alone, and a site's is that within a sphere whose radius is about 0.4 of its atom's shortest bond.", "A label such as Co1 counts that element's sites, in the structure's order.", "The values with spin–orbit coupling rest on a further run, with no atom moved and the spins started along c. All the others leave it out.", "Moments that are too large can reverse the polarisation's sign, as they do in iron.", "r²SCAN puts the magnetic metals Cr, Fe and Co too low in energy beside many of their compounds, so one that has been made can seem unstable, most of all where that element is among its competing phases.", "In our tests r²SCAN made most magnetic metals' net moments too large, a few by over half. A weak moment can be several times too large, and even a large one may not be real.", "The magnetic orders were compared without spin–orbit coupling, which is strong on Rh and Ir, and can change which is lowest."], "caution": "Some of these results are doubtful; see the notes after them.", "structure": {"cell": {"a": 5.136, "c": 4.103}, "sites": [["Co", "3j", 0.5052, 0.4948, 0], ["Co", "3k", 0.8286, 0.1714, 0.5], ["Rh", "1a", 0, 0, 0], ["Ir", "1d", "1/3", "2/3", 0.5]], "relaxed_in": "r²SCAN", "starting_structure": "a calculated one from the Alexandria database"}, "values": {"magnetic_order": "ferromagnetic", "kind_of_order_is_decided_in_this_method": true, "net_moment_μB_per_formula_unit": 12.92, "magnetisation_T": 1.61, "site_moments_μB": {"Co1": 2.02, "Co2": 2.02, "Rh": 0.9, "Ir": 0.75}, "spin_polarisation_at_fermi_level_percent": -64, "with_spin_orbit": {"sizes_of_spin_moments_μB": {"Co": 2.03, "Rh": 0.9, "Ir": 0.75}, "net_spin_moment_μB_per_formula_unit": 13.0}, "without_it_on_the_same_k_points": {"sizes_of_spin_moments_μB": {"Co": 2.04, "Rh": 0.91, "Ir": 0.78}, "net_spin_moment_μB_per_formula_unit": 13.08}, "list_of_orders": [{"order": "parallel spins", "energy_meV_per_magnetic_atom": 0}, {"order": "spins opposed in 2/3 of the Co1–Co1 pairs at 2.49 Å, 1/3 of the Co1–Co2 pairs at 2.51 Å and 1/3 of the Co1–Rh pairs at 2.57 Å (0.5 μB on Ir)", "energy_meV_per_magnetic_atom": 132}, {"order": "spins opposed in none of the Co1–Co1 pairs at 2.49 Å, half of the Co1–Co2 pairs at 2.51 Å and none of the Co1–Rh pairs at 2.57 Å (0.5 μB on Rh and 0.4 μB on Ir)", "energy_meV_per_magnetic_atom": 155}]}, "ground_state": {"method": "r²SCAN", "program": "dft", "energy_above_hull_meV_per_atom": 14}, "notes_on_the_results": {"notes": ["By their coarse meshes of k-points, the list's energies can be several meV off.", "The polarisation is averaged over about 0.1 eV, and is negative since it favours the minority spin.", "This is the lowest state found from 16 collinear starts. The list's distances and energies, per Co, are from rougher runs with fewer k-points, on the structure relaxed from parallel spins. With the two compared states relaxed and with the full k-points, the best other state (spins opposed in none of the Co1–Co1 pairs at 2.49 Å, half of Co1–Co2 at 2.51 Å and none of Co1–Rh at 2.57 Å) lies 130 meV per Co higher. The list leaves out further states, from +260 up."]}}